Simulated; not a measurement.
{"formula": "Ca5Bi6O8Cl12", "space_group": "Immm", "property": "orbital make-up of the electronic states", "method": {"name": "r²SCAN, with Löwdin's projections of the states", "program": "our DFT code", "known_error": "In our tests on 61 crystals, our DFT code and VASP agreed within 0.05 eV on a centre and 1 point on a share nine times in ten, but another choice of orbitals often changes a share by 10 to 60% of itself, and typically moves a centre by 0.1 eV, or by 0.3 for an early metal's d and 0.7 for a metal's p."}, "notes": ["Our DFT code projects the states on free atoms' orbitals, made orthogonal by Löwdin's method, and our own script averages over energy, so counts and shares are approximate.", "A shell's centre is the mean energy of the middle 80% of its filled states, over all its element's atoms, and its marks are the means around their 10% and 90% points. Its count includes its share of the bonds, so a formally empty shell has one too.", "What a shell has below the lowest energy that is counted, as in the 2s bands of N, O and F, is left out, so its count can be short.", "Energies are from the valence-band top, and states are counted down to −12 eV, or −17 for Bi 6s. A shell may have gaps between its marks, so its centre is a mean and needn't be a level. Weight in a distant band can pull a mark far out, and the centre too.", "The shares of the highest filled and the lowest empty state are means over any states that are degenerate with them. Those within 0.3 eV can differ, since a flatter band nearby can outweigh that state.", "The rest of the states lies in shells that aren't named, such as most elements' outer s, or in no orbital, as between the atoms. Most metals' empty p shells aren't projected on, so their neighbours' counts and shares take in part of that weight.", "The empty d shell of Ca is projected on for the shares, and not for the counts.", "The d shell of Ca is wide enough to take in part of the neighbours' states, so its weight in the filled states can be too high.", "These states are calculated without spin–orbit coupling, which would split Bi 6p.", "The remaining notes are on the crystal's structure and ground state.", "The gap in r²SCAN is typically 20 to 30% too narrow, by our tests.", "With spin–orbit coupling a gap in r²SCAN is usually too narrow, so it needn't be nearer the real one than the gap without."], "caution": "The crystal's structure or ground state is in some doubt; see the notes after the results.", "values": {"filled_shells": {"Bi 6s": {"electrons_per_atom": 1.8, "centre_eV": -7.97, "lower_mark_eV": -9.7, "upper_mark_eV": -0.8}, "Bi 6p": {"electrons_per_atom": 1.4, "centre_eV": -3.1, "lower_mark_eV": -4.4, "upper_mark_eV": -1.1}, "O 2p": {"electrons_per_atom": 5.0, "centre_eV": -2.19, "lower_mark_eV": -5.3, "upper_mark_eV": -0.6}, "Cl 3p": {"electrons_per_atom": 5.7, "centre_eV": -1.87, "lower_mark_eV": -3.1, "upper_mark_eV": -0.8}}, "shares_within_0.3_eV_of_the_valence_band_top_percent": {"O 2p": 40, "Cl 3p": 36, "Bi 6s": 15, "Bi 6p": 6, "Ca 3d": 1, "the rest": 2}, "shares_within_0.3_eV_of_the_conduction_band_bottom_percent": {"Bi 6p": 74, "O 2p": 5, "Cl 3p": 2, "Bi 6s": 1, "Ca 3d": 1, "the rest": 16}, "shares_of_the_highest_filled_state_percent": {"Cl 3p": 39, "O 2p": 38, "Bi 6s": 17, "Bi 6p": 6, "the rest": 1}, "shares_of_the_lowest_empty_state_percent": {"Bi 6p": 77, "O 2p": 4, "Cl 3p": 1, "Bi 6s": 1, "the rest": 17}}, "structure": {"cell": {"a": 5.526, "b": 11.094, "c": 21.864}, "sites": [["Ca", "2a", 0, 0, 0], ["Ca", "4h", 0, 0.2317, 0.5], ["Ca", "4j", 0.5, 0, 0.1914], ["Bi", "4i", 0, 0, 0.3022], ["Bi", "8l", 0, 0.2565, 0.1965], ["O", "16o", 0.2428, 0.1279, 0.2496], ["Cl", "2b", 0, 0.5, 0.5], ["Cl", "2c", 0.5, 0.5, 0], ["Cl", "4g", 0, 0.2407, 0], ["Cl", "4i", 0, 0, 0.125], ["Cl", "4j", 0.5, 0, 0.3703], ["Cl", "8l", 0, 0.2695, 0.3772]], "relaxed_in": "r²SCAN", "starting_structure": "a calculated one from the Materials Project"}, "ground_state": {"method": "r²SCAN", "program": "our DFT code", "energy_above_hull_meV_per_atom": 0, "magnetic_order": "none"}, "notes_on_the_results": {"notes": ["The remaining notes are on the crystal's structure and ground state.", "The ground state's band edges weren't searched for again with spin–orbit coupling, so its gap with that may be too wide."]}, "run_times": {"this_property": ["Our DFT code, r²SCAN single point with density of states, 2 runs (31 atoms, 5×5×5 k-mesh, 11×11×11 k-mesh for the density of states): 3.3 to 4.3 min each on 16 vCPUs (Intel Xeon).", "Of these, the runs added for the analysis of the shells (methods run: r²SCAN) used 53 vCPU-minutes.", "Of these, the runs added for the analysis of the band edges (methods run: r²SCAN) used 69 vCPU-minutes.", "A calculation may also rest on runs that weren't added for it."]}}